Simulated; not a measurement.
{"formula": "Ho2Ti2O7", "space_group": "Fd-3m", "property": "phonon spectrum", "method": {"name": "harmonic phonons by finite displacements in r²SCAN", "program": "Our DFT code for the forces and phonopy 4.13 for the interpolation, with our own scripts for the force constants and sums", "known_error": "In our tests of r²SCAN on insulators without moments, the highest optical frequency at Γ, without any longitudinal shift, was typically 1.3% from the measured one (91 crystals) and the entropy at 298 K 1.2% (62), with nine in ten within about 6 and 4%, but one soft polar mode was 30% too low."}, "notes": ["The force constants are from frozen waves at 3 distinct wavevectors, on a superlattice that is at least 14 Å across.", "The LO–TO splitting is from Born charges and ε∞ found by perturbation theory in our DFT code with r²SCAN.", "The sums over the modes are given whether or not the crystal survives to each temperature, and leave out anharmonicity and thermal expansion.", "The sums also lack the part of the 4f electrons that are held in the core.", "An instability between the calculated wavevectors could be missed, as could a weak one to a uniform strain.", "The Debye temperature is that of a Debye spectrum with the same mean frequency, and can lie far from the usual one, which rests on the sound waves.", "The dispersion's lines are in the reciprocal axes of the conventional cell, and run from Γ up to the wave that doubles the primitive cell. A point with * is interpolated, which is least sure for the lowest branches, and can make a real mode imaginary. At ζ = 0 the longitudinal modes have their shift for that direction.", "Our tests of these vibrations against measurement had no crystal with a partly filled 4f shell in the core.", "The remaining notes are on the crystal's structure and ground state.", "A real form can lie above another if it is made at high pressure or temperature. DFT can also misrank two forms, as r²SCAN puts rutile above anatase, and hcp Co above bcc.", "Ho is calculated as trivalent, with its 4f electrons held in the core, so their moment and levels are left out. Its PAW file is pslibrary's, regenerated with an added f projector that was set by agreement with VASP.", "The gap in r²SCAN is usually too narrow, but the 4f levels that are left out, above all Pr's and Tb's, can really lie inside a wide gap, and make the real one narrower still."], "structure": {"origin_choice": 2, "cell": {"a": 10.054}, "sites": [["Ho", "16c", 0, 0, 0], ["Ti", "16d", 0.5, 0.5, 0.5], ["O", "8a", 0.125, 0.125, 0.125], ["O", "48f", 0.4192, 0.125, 0.125]], "relaxed_in": "r²SCAN", "starting_structure": "a calculated one from the Materials Project"}, "values": {"has_imaginary_modes": false, "highest_frequency_cm-1": 820, "optical_frequencies_at_gamma_cm-1": [19, 19, 19, 59, 59, 59, 62, 62, 62, 66, 66, 99, 99, 99, 163, 163, 163, 179, 179, 236, 236, 236, 243, 268, 268, 268, 299, 299, 299, 312, 312, 312, 333, 333, 365, 369, 369, 369, 413, 439, 439, 439, 454, 454, 454, 481, 481, 513, 544, 544, 544, 554, 554, 554, 586, 586, 586, 593, 593, 593, 792, 792, 792], "frequencies_at_zone_boundary_cm-1": {"L": [25, 49, 49, 52, 52, 55, 63, 63, 72, 72, 96, 118, 118, 161, 179, 179, 184, 184, 205, 205, 206, 220, 221, 230, 230, 266, 281, 289, 289, 291, 296, 296, 321, 321, 331, 364, 364, 366, 372, 372, 395, 395, 399, 422, 439, 439, 464, 464, 466, 481, 482, 482, 555, 570, 586, 586, 589, 589, 591, 602, 602, 604, 702, 798, 798, 810], "X": [38, 38, 50, 50, 52, 52, 63, 63, 99, 99, 116, 116, 154, 154, 177, 177, 202, 202, 216, 216, 223, 223, 229, 229, 255, 255, 279, 279, 289, 289, 316, 316, 325, 325, 354, 354, 357, 357, 373, 373, 386, 386, 421, 421, 426, 426, 430, 430, 476, 476, 482, 482, 569, 569, 573, 573, 599, 599, 602, 602, 604, 604, 757, 757, 808, 808]}, "dispersion_cm-1": {"(ζ, 0, 0)": {"ζ = 0": [0, 0, 0, 20, 20, 20, 59, 59, 59, 62, 62, 66, 66, 77, 99, 99, 138, 163, 163, 179, 179, 226, 236, 236, 243, 268, 268, 268, 299, 299, 299, 312, 312, 312, 313, 333, 333, 365, 369, 369, 413, 437, 439, 439, 454, 454, 454, 481, 481, 513, 536, 544, 544, 554, 554, 554, 586, 586, 586, 593, 593, 593, 728, 792, 792, 792], "ζ = 1/2*": [31, 31, 31, 39, 39, 62, 63, 63, 80, 85, 110, 110, 137, 155, 157, 157, 170, 176, 176, 185, 189, 220, 220, 222, 225, 261, 261, 284, 295, 299, 308, 308, 312, 330, 337, 337, 348, 348, 354, 367, 404, 432, 434, 442, 442, 445, 445, 447, 479, 492, 501, 501, 558, 571, 571, 572, 585, 592, 592, 599, 599, 600, 730, 785, 799, 799], "ζ = 1": [38, 38, 50, 50, 52, 52, 63, 63, 99, 99, 116, 116, 154, 154, 177, 177, 202, 202, 216, 216, 223, 223, 229, 229, 255, 255, 279, 279, 289, 289, 316, 316, 325, 325, 354, 354, 357, 357, 373, 373, 386, 386, 421, 421, 426, 426, 430, 430, 476, 476, 482, 482, 569, 569, 573, 573, 599, 599, 602, 602, 604, 604, 757, 757, 808, 808]}, "(ζ, ζ, 0)": {"ζ = 0": [0, 0, 0, 20, 20, 20, 59, 59, 59, 62, 62, 66, 66, 77, 99, 99, 138, 163, 163, 179, 179, 226, 236, 236, 243, 268, 268, 268, 299, 299, 299, 312, 312, 312, 313, 333, 333, 365, 369, 369, 413, 437, 439, 439, 454, 454, 454, 481, 481, 513, 536, 544, 544, 554, 554, 554, 586, 586, 586, 593, 593, 593, 728, 792, 792, 792], "ζ = 1/2*": [30, 42, 53, 54, 54, 57, 61, 65, 84, 116, 118, 145, 152, 152, 166, 171, 175, 185, 187, 200, 210, 210, 235, 236, 245, 248, 260, 275, 281, 291, 309, 311, 317, 322, 337, 352, 356, 365, 367, 368, 387, 403, 407, 426, 432, 450, 459, 460, 473, 482, 483, 483, 556, 574, 578, 582, 591, 591, 593, 601, 604, 604, 717, 781, 799, 816], "ζ = 1": [38, 38, 50, 50, 52, 52, 63, 63, 99, 99, 116, 116, 154, 154, 177, 177, 202, 202, 216, 216, 223, 223, 229, 229, 255, 255, 279, 279, 289, 289, 316, 316, 325, 325, 354, 354, 357, 357, 373, 373, 386, 386, 421, 421, 426, 426, 430, 430, 476, 476, 482, 482, 569, 569, 573, 573, 599, 599, 602, 602, 604, 604, 757, 757, 808, 808]}, "(ζ, ζ, ζ)": {"ζ = 0": [0, 0, 0, 20, 20, 20, 59, 59, 59, 62, 62, 66, 66, 77, 99, 99, 138, 163, 163, 179, 179, 226, 236, 236, 243, 268, 268, 268, 299, 299, 299, 312, 312, 312, 313, 333, 333, 365, 369, 369, 413, 437, 439, 439, 454, 454, 454, 481, 481, 513, 536, 544, 544, 554, 554, 554, 586, 586, 586, 593, 593, 593, 728, 792, 792, 792], "ζ = 1/4*": [22, 39, 39, 42, 42, 57, 62, 62, 69, 69, 75, 112, 112, 128, 157, 157, 162, 178, 178, 183, 183, 214, 214, 227, 240, 245, 278, 278, 293, 293, 294, 315, 320, 321, 321, 350, 350, 359, 359, 366, 405, 433, 433, 433, 443, 443, 458, 468, 468, 493, 511, 511, 554, 558, 574, 574, 590, 590, 592, 593, 598, 598, 716, 795, 795, 801], "ζ = 1/2": [25, 49, 49, 52, 52, 55, 63, 63, 72, 72, 96, 118, 118, 161, 179, 179, 184, 184, 205, 205, 206, 220, 221, 230, 230, 266, 281, 289, 289, 291, 296, 296, 321, 321, 331, 364, 364, 366, 372, 372, 395, 395, 399, 422, 439, 439, 464, 464, 466, 481, 482, 482, 555, 570, 586, 586, 589, 589, 591, 602, 602, 604, 702, 798, 798, 810]}}, "density_of_states": {"bin_width_cm-1": 50, "percent_of_modes": [5, 9, 6, 9, 9, 8, 9, 8, 8, 8, 1, 12, 4, 0, 2, 2, 2]}, "mean_frequency_cm-1": 341, "mean_frequency_by_element_cm-1": {"Ho": 107, "Ti": 278, "O": 425}, "debye_temperature_of_the_mean_frequency_K": 653, "widest_gap_cm-1": 92, "branch_groups": [{"branches": 62, "range_cm-1": [0, 610], "kinetic_energy_percent": {"O": 62, "Ho": 19, "Ti": 19}}, {"branches": 4, "range_cm-1": [702, 820], "kinetic_energy_percent": {"O": 93}}], "zero_point_energy_meV_per_atom": 63.3, "vibrational_free_energy_meV_per_atom": {"50 K": 63, "100 K": 60, "200 K": 49, "298 K": 30, "600 K": -65, "1000 K": -246}, "vibrational_entropy_J_per_K_mol_atoms": {"50 K": 2.7, "100 K": 6.8, "200 K": 15.1, "298 K": 22.1, "600 K": 37.2, "1000 K": 49.4}, "isochoric_heat_capacity_J_per_K_mol_atoms": {"50 K": 4.0, "100 K": 8.5, "200 K": 15.6, "298 K": 19.4, "600 K": 23.2, "1000 K": 24.3}, "isochoric_specific_heat_at_298_K_J_per_g_K": 0.397, "mean_on_site_force_constant_N_per_m": {"Ho": 197, "Ti": 290, "O": 200}, "rms_displacement_along_one_axis_at_298_K_Å": {"Ho": 0.114, "Ti": 0.098, "O": 0.077}, "rms_displacement_along_one_axis_at_0_K_Å": {"Ho": 0.039, "Ti": 0.046, "O": 0.055}}, "ground_state": {"method": "r²SCAN", "program": "our DFT code", "energy_above_hull_meV_per_atom": 14, "magnetic_order_without_4f_moments": "none"}, "notes_on_the_results": {"notes": ["The optical frequencies at Γ are without the shift of the longitudinal modes, which takes none above the highest.", "The zone's boundary is listed only where a wave doubles the cell. The softest mode there has 100% of its kinetic energy on Ho, and moves the atoms mostly across the wavevector. Ho moves furthest.", "The remaining notes are on the crystal's structure and ground state.", "The crystal lies 14 meV per atom above another structure of this formula, one from the Materials Project in space group P2_1."]}, "run_times": {"this_property": ["Our DFT code, r²SCAN single point (22 atoms, 4×4×4 k-mesh): 11 s on 4 vCPUs (AMD EPYC).", "Our DFT code, r²SCAN single point, 19 runs: from 12 s (22 atoms, 4×4×4 k-mesh) to 31 s (44 atoms, 32 k-points) on 16 vCPUs (AMD EPYC), summing to 6.4 min.", "Our DFT code, r²SCAN DFPT permittivity and Born charges with their ground state (22 atoms, 4×4×4 k-mesh, 6×6×6 k-mesh for the field's response in a reduced basis): 1.8 min on 16 vCPUs (AMD EPYC).", "phonopy, phonon spectrum and thermal properties from given force constants (22 atoms): 4 s on 4 vCPUs (AMD EPYC).", "phonopy, phonon density of states from given force constants (22 atoms): 2 s on 4 vCPUs (AMD EPYC).", "phonopy, phonon dispersion from given force constants (22 atoms): 1 s on 4 vCPUs (AMD EPYC).", "Together these used 2.2 vCPU-hours."]}}